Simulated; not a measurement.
{"formula": "LaNiRhIn2", "space_group": "P4/nmm", "property": "plasma frequency and Fermi velocity", "method": {"name": "r²SCAN", "program": "The DFT code and BoltzTraP2 26.3.1", "known_error": "In our tests on 28 metals, its plasma frequencies missed the measured ones by 13% in the median and were mostly too high, most of all in the magnets Fe and FeSn, at 1.7 and 2.6 times the measured."}, "notes": ["BoltzTraP2 interpolated the bands from 252 irreducible k-points. The sums over the Fermi surface are at 300 K, without spin–orbit coupling. The plasma frequency is Drude's, unscreened. All electrons are taken to have one mean free path λ, which isn't calculated. Correlations that make electrons heavier are left out."], "values": {"plasma_frequency_eV": 3.53, "rms_fermi_velocity_1e5_m_per_s": 4.19, "resistivity_times_mean_free_path_1e-16_ohm_m2": 17.9, "lowest_plasma_frequency_eV": 2.98, "highest_plasma_frequency_eV": 3.77, "resistivity_times_mean_free_path_along_best_axis_1e-16_ohm_m2": 15.6, "resistivity_times_mean_free_path_along_worst_axis_1e-16_ohm_m2": 25.4}, "structure": {"origin_choice": 2, "cell": {"a": 4.573, "c": 10.118}, "sites": [["La", "2c", 0.25, 0.25, 0.2328], ["Ni", "2c", 0.25, 0.25, 0.6199], ["Rh", "2a", 0.75, 0.25, 0], ["In", "2b", 0.75, 0.25, 0.5], ["In", "2c", 0.25, 0.25, 0.8659]], "relaxed_in": "r²SCAN", "starting_structure": "a calculated one from the Open Quantum Materials Database"}, "ground_state": {"method": "r²SCAN", "program": "dft", "energy_above_hull_meV_per_atom": 97, "magnetic_order": "none"}, "notes_on_the_results": {"notes": ["The plasma frequency is 3.77 eV in the ab plane and 2.98 along c, with a root mean square of 3.53. On their own k-mesh, these sums have 0.57 states per eV and atom at the Fermi level.", "The resistivity times λ is 15.6 × 10⁻¹⁶ Ω m² in the ab plane and 25.4 along c, with a harmonic mean of 17.9."]}, "run_times": {"this_property": ["r²SCAN single point with band energies (10 atoms, 216 k-points, bands at 50 k-points): 13 s on 4 vCPUs (AMD EPYC).", "r²SCAN single point with band energies, 4 runs (10 atoms, 216 k-points): from 7 s (bands at 105 k-points) to 39 s (bands at 320 k-points) on 16 vCPUs (AMD EPYC), summing to 78 s.", "BoltzTraP2, band interpolation and Boltzmann transport, 3 runs (10 atoms, 11 bands): from 4 s (50 irreducible k-points) to 5 s (252 irreducible k-points) on 4 vCPUs (AMD EPYC), summing to 13 s.", "Together these used 23 vCPU-minutes."]}}